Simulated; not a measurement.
{"formula": "In3SeBr7", "space_group": "P3m1", "property": "refractive index and optical absorption", "method": {"name": "r²SCAN+rVV10 by independent particles, moved to HSE06's gap, without excitons, local fields, phonons or spin–orbit coupling", "program": "dft", "known_error": "In our tests on 54 crystals with direct gaps over 1.2 eV, it missed the refractive index measured below the gap by 3% on average, while Abbe numbers were about a quarter too high, and absorption near the edge was often only half the measured."}, "notes": ["Local fields would lower the index and the absorption most for light polarised perpendicular to its layers. In our tests on four layered semiconductors, that index less the one within the layers was 0.2 to 0.6 too high, so a large birefringence may be half the real one, and a small one many times too small or of the wrong sign.", "The onsets share the error of HSE06's gap. In our tests on 31 oxides and halides of Zn, Cd, Ga, In, Ge, Sn or Sb, HSE06's gap was nearly always narrower than the measured one, by 0.55 eV on average.", "The remaining notes are on the crystal's structure and ground state.", "The gap of a halide in r²SCAN+rVV10 is typically 25 to 35% too narrow, by our tests."], "caution": "Some of these results are doubtful; see the notes after them.", "values": {"refractive_index_at_long_wavelengths": 2.13, "electronic_permittivity": 4.53, "refractive_index_at_589_nm": 2.22, "refractive_index_at_589_nm_by_polarisation": {"across c": 2.24, "along c": 2.2}, "birefringence_at_long_wavelengths": 0.034, "birefringence_at_589_nm": 0.035, "abbe_number": 15, "onset_of_direct_absorption_at_1_per_μm_eV": 3.17, "onset_above_band_gap_eV": 0.08, "onset_of_direct_absorption_at_10_per_μm_eV": 3.7, "direct_absorption_at_589_nm_per_μm": 0, "efficiency_of_an_ideal_solar_cell_0.5_μm_thick_by_direct_absorption_percent": 2.9}, "structure": {"cell": {"a": 7.76, "c": 6.272}, "sites": [["In", "3d", 0.1585, 0.8415, 0], ["Se", "1a", 0, 0, 0.2465], ["Br", "1b", "1/3", "2/3", 0.746], ["Br", "3d", 0.4974, 0.5026, 0.2299], ["Br", "3d", 0.8348, 0.1652, 0.7393]], "relaxed_in": "r²SCAN+rVV10", "starting_structure": "a calculated one, made by putting other elements into a structure from the Materials Project or the Crystallography Open Database and relaxing it with the learned potential PET-OMat"}, "ground_state": {"method": "r²SCAN+rVV10", "program": "dft", "energy_above_hull_meV_per_atom": 14, "magnetic_order": "none"}, "notes_on_the_results": {"notes": ["Every transition is moved up by 0.54 eV, which makes the least direct gap 3.14 eV, as in HSE06. The band gap in HSE06 is 3.09 eV, and without phonons nothing is absorbed between the two.", "The transition across r²SCAN+rVV10's least direct gap, at Γ, is allowed: its Kane energy 2|p|²/m is 4.34 eV, as a mean over polarisations (3.9 across c and 5.3 along c). That is summed over the 3 transitions within about 0.03 eV of the lowest.", "The polarisations' onsets lie close together: their spread, from where one reaches 1 per μm to where all do, is 0.03 eV.", "Up to 10 eV, the mean ε₂, smoothed by 0.1 eV, has peaks of 2.7 at 4.2 eV, 4.4 at 5.8 eV and 7.1 at 7.3 eV.", "Sunlight (AM1.5G) offers 1.4 mA/cm² above the band gap of 3.09 eV, of which a film 500 nm thick on a mirror, with no reflection at its front, absorbs 1.1 by direct transitions. With only the radiative loss of a perfect absorber with that gap, a film's efficiency would be 2.9%.", "Spin–orbit coupling, which is left out, narrows the least direct gap by 0.14 eV, and may move the onsets by as much."]}, "run_times": {"this_property": ["HSE06 single point with band energies (11 atoms, 36 k-points, bands at 4 k-points): 21 s on 16 vCPUs (AMD EPYC).", "r²SCAN+rVV10 single point with independent-particle optics (11 atoms, 80 k-points, 110 bands, k·p interpolation between the k-points): 47 s on 4 vCPUs (AMD EPYC).", "r²SCAN+rVV10 single point with independent-particle optics (11 atoms, 80 k-points, 1 k-point for the optics, 25 empty bands): 28 s on 4 vCPUs (AMD EPYC).", "Together these used 11 vCPU-minutes."]}}